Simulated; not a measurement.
{"step": "NbF2* → NbF* + F*", "face": "NbSi₂(10-12)", "about": "Part of a network of reactions for the thermal atomic layer deposition of NbSi2 on itself. The slab was cut from the crystal at rev-vdW-DF2's lattice (a = 4.810, c = 6.607 Å), and is 7.6 Å thick, with its lowest 52% of atoms held and Si outermost. In rev-vdW-DF2 it had the lowest surface energy, by only 1 to 3%, of 24 endings of 6 low-index faces that aren't polar, each in its smallest cell, at chemical potentials midway between those of the film's equilibria with its two neighbouring solids. In rev-vdW-DF2's tests of this slab with Cl, CO and an adatom, a finer k-mesh than the energies' moved an energy of adsorption by up to 0.006 eV (0.5%), a wider cell (where the site was the same) by 0.01 eV (1.0%), and more held layers by 0.03 eV (2.5%), where the percentages are of those energies' mean size.", "method": "Plane-wave PAW DFT in our DFT code. rev-vdW-DF2 made the structures and vibrations, from starts that learned potentials proposed, and r²SCAN+rVV10, optB88-vdW and RPBE are single points on those structures. optB88-vdW is close kin to rev-vdW-DF2, so their agreement shows little, and RPBE has no dispersion, so it binds large fragments too weakly. A star marks what is adsorbed. Each fragment is alone in its cell on a clean face, where a film that grows is crowded and rough. Energies are electronic, with no zero-point energy unless they say so. The slab is Nb27Si60, with its lowest 45 atoms held, in a cell of 1.53 nm² by 22.5 Å, with a dipole correction. Its k-mesh is 2×2 shifted for structures and 3×3 shifted for energies, which are extrapolated from a Gaussian smearing of 0.2 eV. Each energy had a search for lower electronic states. rev-vdW-DF2's also tested for a magnet, and the other methods have spin only where it found one. Wavenumbers are with the slab held still, so by the reduced mass the stretch of a bond to one of its atoms is too low, by up to about half where that atom is much the lighter. Reactants and products are each at their lowest found, and apart, from runs that aren't among those timed here. Atoms count as bonded within 1.22 times the sum of their covalent radii plus 0.1 Å, and hollows of different stacking aren't told apart.", "search": "The learned potential PET-MAD began 18 scans and 40 guesses with the bonds half made, and refined the lowest, which it also tried at 24 other places. DFT tried 2 of the lowest paths, and a lower one may exist. Moves between sites and conformers are taken to be faster than the step. One calculator jumped between all these structures, which is the likely cause of any warning on its trajectory's energy.", "known_errors": ["Against 15 barriers of small molecules on Ru, Rh, Ir and NiAl, derived from measurements (three are those of functionals that match molecular beams, one of them RPBE), the mean absolute error was 0.41 eV (46% of the mean size) in rev-vdW-DF2, 0.50 (55%) in r²SCAN+rVV10, 0.35 (39%) in optB88-vdW and 0.16 (18%) in RPBE. On average rev-vdW-DF2 put the 7 from the gas 0.56 eV (77%) too low, the 5 splittings on the surface 0.29 eV (31%) too low and the 3 recombinations 0.28 eV (22%) too high. In rev-vdW-DF2, 29 differences between them of over 0.2 eV (0.87 on average) were 58% off, and 86% had the right sign. So rev-vdW-DF2 missed our pass mark (0.2 eV and 25%, with differences under 50% off and 85% right in sign). RPBE met it. Trends between faces are barely tested. No measured case had a halogen, a precursor or a large ligand, or was on Mo or a silicide.", "In all 26 whole reactions that were checked against tabulated enthalpies (of metal halides, carbonyls and RuO₄), all four methods put the way from the gaseous precursor to the film too far uphill, by a mean 1.6 to 1.9 eV a molecule (47% to 57% of the mean size). Their spread doesn't show this error, and how it's shared among the steps is unknown.", "A random 162 steps were searched again on PET-MAD alone, about three times as hard and from another seed. In rev-vdW-DF2 its top was over 0.1 eV lower (about 14% of a typical barrier) in 24, and that much higher in 11. Only 10 of the lower ones were converged saddles that lead to the products, and those were at most 0.5 eV lower.", "As a test of the program alone, VASP made r²SCAN+rVV10 single points on the same structures for 1099 steps of smaller fragments without spin. Its barriers differed from our DFT code's by a mean 0.004 eV (0.6% of their mean size), and by at most 0.03."], "outcome": "The top is a saddle that was converged on DFT's forces, with a negative curvature along its mode. DFT relaxations from its two sides gave the structures before and after it. Those could stop at 0.05 eV/Å, so either may be a shelf and no true minimum.", "top_above_the_reactants_eV": {"rev-vdW-DF2": 0.47, "r²SCAN+rVV10": 0.69, "optB88-vdW": 0.52, "RPBE": 0.39, "range": "0.30 eV, 58% of their mean size (0.22 eV without RPBE)"}, "reaction_energy_eV": {"rev-vdW-DF2": -0.36, "r²SCAN+rVV10": -0.28, "optB88-vdW": -0.29, "RPBE": -0.41, "range": "0.13 eV, 39% of their mean size (0.08 eV without RPBE)", "signs": "agree"}, "rates": {"about": "By transition-state theory, at kT/h over the highest in free energy of the top and the two sides, with no tunnelling, diffusion or count of equivalent paths. Where two fragments meet, a constant is per site, and is to be multiplied by both coverages. The adsorbate's atoms vibrate harmonically on a rigid slab, with imaginary modes and those under 50 cm⁻¹ raised to that, which understates the entropy of what is loosely bound.", "°C": [200, 300, 400], "forward": {"rev-vdW-DF2_zero_point_change_to_the_top_eV": -0.01, "rev-vdW-DF2_prefactor_over_the_top_at_300_°C_per_s": "4.8e+12", "log10_rate_constant_per_s": {"rev-vdW-DF2": [7.7, 8.6, 9.2], "r²SCAN+rVV10": [5.4, 6.7, 7.6], "optB88-vdW": [7.2, 8.2, 8.9], "RPBE": [8.6, 9.3, 9.8], "range": [3.2, 2.6, 2.2], "range_without_RPBE": [2.3, 1.9, 1.6]}}, "backward": {"rev-vdW-DF2_zero_point_change_to_the_top_eV": -0.02, "rev-vdW-DF2_prefactor_over_the_top_at_300_°C_per_s": "7.4e+12", "log10_rate_constant_per_s": {"rev-vdW-DF2": [4.2, 5.7, 6.8], "r²SCAN+rVV10": [2.6, 4.4, 5.7], "optB88-vdW": [4.3, 5.8, 6.9], "RPBE": [4.5, 6.0, 7.0], "range": [1.9, 1.6, 1.3], "range_without_RPBE": [1.7, 1.4, 1.2]}}}, "in_rev-vdW-DF2": {"apart": {"NbF2*": "Nb to 2 Nb and 4 Si; F to 1 Nb", "NbF*": "Nb to 2 Nb and 5 Si", "F*": "F to 1 Nb and 1 Si"}, "along_the_path": {"before": {"eV_against_the_top_on_the_structures_mesh": -0.33, "parting_Nb1–F3_Å": 2.1, "bonded": "Nb to 2 Nb and 5 Si; F to 1 Nb"}, "top": {"eV_against_the_top_on_the_structures_mesh": 0.0, "parting_Nb1–F3_Å": 3.17, "bonded": "Nb to 2 Nb and 5 Si; F to 1 Nb"}, "after": {"eV_against_the_top_on_the_structures_mesh": -0.74, "parting_Nb1–F3_Å": 4.33, "bonded": "Nb to 2 Nb and 5 Si; F to 1 Nb and 1 Si"}}, "at_the_top": {"bonds_to_the_slab_Å": {"Nb1–Si(s)": [2.58, 2.63, 2.64, 2.73, 2.75], "Nb1–Nb(s)": [3.19, 3.22], "F3–Nb(s)": [1.99]}, "own_bonds_Å": {"Nb1–F2": 1.9}, "bader_charge_e": -0.07, "bader_charges_e": {"Nb1": 1.27, "F2": -0.64, "F3": -0.7}, "work_function_eV": {"clean": 4.98, "with_it": 5.31}, "d_band_centre_of_the_bonded_atoms_when_clean_eV": 0.64, "largest_move_of_a_slab_atom_Å": 0.55, "wavenumbers_cm-1": "51 67 79 115 141 177 184 457 624", "structure_Å": "Nb1 0.00 0.00 1.01; F2 0.19 -0.12 2.89; F3 -2.99 -0.95 1.43; Si(s) -0.28 0.06 -1.62; Nb(s) -2.68 -0.90 -0.53; Nb(s) 0.52 2.60 -0.75; Si(s) 1.64 -1.47 -0.65; Si(s) -0.61 -2.46 0.00; Si(s) 2.28 0.86 0.01; Si(s) -1.82 1.58 0.06"}}, "doubts": ["Some of these results are doubtful; see the notes after them."], "notes_on_the_results": {"doubts": ["NbF2* moves distant atoms of the slab by up to 0.97 Å, so its energy may include a change of the face itself.", "On a rigid slab the saddle has no imaginary mode, so its lowest one is left out of the rates."]}, "run_times": ["a search for a fragment's poses with the learned potential PET-MAD (90 atoms): 193 s on 16 vCPUs (AMD EPYC).", "a search for a step's saddles with the learned potential PET-MAD (90 atoms): 573 s on 16 vCPUs (AMD EPYC).", "rev-vdW-DF2 search for a saddle and its ends in our DFT code, with the learned potential PET-MAD choosing the steps (90 atoms): 407 s on 16 vCPUs (AMD EPYC).", "rev-vdW-DF2 relaxation of a slab in our DFT code (87 atoms): 33 s on 16 vCPUs (AMD EPYC).", "rev-vdW-DF2 single point on a slab in our DFT code, with a search for lower electronic states, 3 runs (87 to 90 atoms): 16 to 180 s each on 16 vCPUs (AMD EPYC).", "r²SCAN+rVV10 single point on a slab in our DFT code, with a search for lower electronic states, 2 runs (87 to 90 atoms): 95 to 126 s each on 16 vCPUs (AMD EPYC).", "optB88-vdW single point on a slab in our DFT code, with a search for lower electronic states, 2 runs (87 to 90 atoms): 36 to 37 s each on 16 vCPUs (AMD EPYC).", "RPBE single point on a slab in our DFT code, with a search for lower electronic states, 2 runs (87 to 90 atoms): 30 to 31 s each on 16 vCPUs (AMD EPYC).", "rev-vdW-DF2 force constants of an adsorbate by finite differences in our DFT code (90 atoms): 199 s on 16 vCPUs (AMD EPYC)."]}